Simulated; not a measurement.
{"formula": "Sr2FeAs2O6", "space_group": "C2/m", "property": "refractive index and optical absorption", "method": {"name": "r²SCAN+U by independent particles, moved to HSE06's gap, without excitons, local fields, phonons or spin–orbit coupling", "program": "dft", "known_error": "We have no test on magnets, and in our tests on 54 other crystals with direct gaps over 1.2 eV, it missed the refractive index measured below the gap by 3% on average."}, "notes": ["In a magnet one shift for all transitions is crude, and those within an ion's own shell, which colour many such crystals, are missing.", "The onsets share the error of HSE06's gap. In our tests on 44 magnetic insulators of 3d metals, HSE06 missed the measured gap, mostly an edge of absorption, by 0.7 eV on average, and was usually too wide.", "Coordinates of k are in the reciprocal axes of the conventional cell.", "The remaining notes are on the crystal's structure and ground state.", "In our tests on oxides, the gap in r²SCAN with a U missed measured ones by 0.5 eV on average, and was about as often too wide as too narrow.", "r²SCAN+U can choose the wrong magnetic order, or give one to a crystal that really has none."], "caution": "The crystal's structure or ground state is in some doubt; see the notes after the results.", "values": {"refractive_index_at_long_wavelengths": 2.01, "electronic_permittivity": 4.06, "refractive_index_at_589_nm": 2.08, "refractive_index_at_589_nm_by_polarisation": {"at 18° from c": 1.98, "along b": 2.12, "at 38° from a": 2.12}, "birefringence_at_long_wavelengths": 0.125, "birefringence_at_589_nm": 0.139, "abbe_number": 22, "onset_of_direct_absorption_at_1_per_μm_eV": 3.98, "onset_above_band_gap_eV": 0.72, "onset_of_direct_absorption_at_10_per_μm_eV": 4.33, "direct_absorption_at_589_nm_per_μm": 0, "efficiency_of_an_ideal_solar_cell_0.5_μm_thick_by_direct_absorption_percent": 0.4}, "structure": {"cell": {"a": 8.45, "b": 5.856, "c": 6.767, "beta": 110.25}, "sites": [["Sr", "4i", 0.207, 0, 0.6463], ["Fe", "2a", 0, 0, 0], ["As", "4i", 0.396, 0, 0.2651], ["O", "4i", 0.2458, 0, 0.0159], ["O", "8j", 0.0302, 0.2603, 0.271]], "relaxed_in": "r²SCAN+U (U = 2.5 eV on Fe)", "starting_structure": "a calculated one from the Alexandria database"}, "ground_state": {"method": "r²SCAN+U", "program": "dft", "energy_above_hull_meV_per_atom": 157, "magnetic_order": "ferromagnetic", "kind_of_order_is_decided_in_this_method": false}, "notes_on_the_results": {"notes": ["Every transition is moved up by 0.47 eV, which makes the least direct gap 3.29 eV, as in HSE06. The band gap in HSE06 is 3.26 eV, and without phonons nothing is absorbed between the two.", "The transition across r²SCAN+U's least direct gap, at the zone-boundary point k = (0.5, 0.5, 0), is forbidden or nearly so: its Kane energy 2|p|²/m is under 0.01 eV. The first transition at that point whose mean Kane energy is 1 eV or more lies 1.24 eV higher.", "Direct absorption that is under 1 per μm, but can still matter in a thick piece, begins at the least direct gap of 3.29 eV.", "Some polarisation reaches 1 per μm at 3.75 eV, and at 4.07 eV all of them do, a spread of 0.32 eV. The first polarisation lies at 3° from a and the last along c, 73° apart. In between, the strongest absorption falls back to 0.87 per μm, at 3.94 eV.", "Up to 10 eV, the mean ε₂, smoothed by 0.1 eV, has peaks of 3.3 at 4.8 eV and 3.7 at 6.8 eV.", "The remaining notes are on the crystal's structure and ground state.", "The magnetic order is undecided, since the lowest states are too close to rank with confidence.", "The gap depends on the order: in r²SCAN+U and on the same k-points, another state, with opposed spins and no net moment, has a gap that is 0.14 eV wider."]}, "run_times": {"this_property": ["HSE06 single point with band energies, 2 runs (11 atoms, 48 k-points, bands at 4 k-points, spin-polarised): 25 to 43 s each on 16 vCPUs.", "PBEsol+U single point, 2 runs (11 atoms, 18 k-points, spin-polarised): 7 to 9 s each on 4 vCPUs (AMD EPYC).", "PBEsol+U search for the lowest filling of the orbitals (11 atoms, 18 k-points, spin-polarised, light settings): 14 s on 4 vCPUs (AMD EPYC).", "r²SCAN+U single point with independent-particle optics (11 atoms, 324 k-points, 102 bands, k·p interpolation between the k-points, spin-polarised): 53 s on 16 vCPUs (AMD EPYC).", "r²SCAN+U single point with independent-particle optics (11 atoms, 324 k-points, 1 k-point for the optics, 33 empty bands, spin-polarised): 38 s on 16 vCPUs (AMD EPYC).", "Together these used 44 vCPU-minutes."]}}